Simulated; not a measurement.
{"formula": "C16H16BrNO2", "space_group": "P-1", "property": "electric field gradients and quadrupole couplings", "method": {"name": "r²SCAN+rVV10", "program": "dft", "known_error": "In our tests on 74 crystals, 83 quadrupole couplings of various elements lay typically 10% from the measured ones, and within 25% four times in five, though small ones can be far off."}, "notes": ["The gradients are for atoms at rest. Vzz is the tensor's principal value of largest size. A coupling is the size of eQVzz/h, for the isotope's tabulated quadrupole moment Q (Stone, IAEA, INDC(NDS)-0833, 2021). A site's number counts its element's sites in the structure's order.", "Our tests had no ²H, and no ¹⁴N in a molecule. Where water or a CH₃, NH₃ or NH₄ group turns, a measured coupling is an average, and can be far smaller.", "The remaining notes are on the crystal's structure and ground state.", "In a crystal of molecules, the gap in r²SCAN+rVV10 was typically 35 to 45% narrower than by G₀W₀ in our tests."], "caution": "Some of these results are doubtful; see the notes after them.", "values": {"sites": {"C1": {"Vzz_1e21_V_per_m2": 2.38, "asymmetry": 0.64}, "C2": {"Vzz_1e21_V_per_m2": 0.82, "asymmetry": 0.6}, "C3": {"Vzz_1e21_V_per_m2": 2.38, "asymmetry": 0.77}, "C4": {"Vzz_1e21_V_per_m2": 4.52, "asymmetry": 0.05}, "C5": {"Vzz_1e21_V_per_m2": -0.67, "asymmetry": 0.47}, "C6": {"Vzz_1e21_V_per_m2": 1.73, "asymmetry": 0.37}, "C7": {"Vzz_1e21_V_per_m2": 1.17, "asymmetry": 0.79}, "C8": {"Vzz_1e21_V_per_m2": 1.49, "asymmetry": 0.19}, "C9": {"Vzz_1e21_V_per_m2": 1.8, "asymmetry": 0.47}, "C10": {"Vzz_1e21_V_per_m2": 1.69, "asymmetry": 0.13}, "C11": {"Vzz_1e21_V_per_m2": -3.4, "asymmetry": 0.6}, "C12": {"Vzz_1e21_V_per_m2": -4.79, "asymmetry": 0.95}, "C13": {"Vzz_1e21_V_per_m2": -3.41, "asymmetry": 0.63}, "C14": {"Vzz_1e21_V_per_m2": 1.95, "asymmetry": 0.33}, "C15": {"Vzz_1e21_V_per_m2": 2.2, "asymmetry": 0.35}, "C16": {"Vzz_1e21_V_per_m2": 2.01, "asymmetry": 0.31}, "H1": {"Vzz_1e21_V_per_m2": 2.88, "asymmetry": 0.07, "isotope": "2H", "quadrupole_coupling_size_MHz": 0.199, "highest_NQR_line_MHz": 0.153}, "H2": {"Vzz_1e21_V_per_m2": 2.69, "asymmetry": 0.04, "isotope": "2H", "quadrupole_coupling_size_MHz": 0.186, "highest_NQR_line_MHz": 0.141}, "H3": {"Vzz_1e21_V_per_m2": 2.89, "asymmetry": 0.07, "isotope": "2H", "quadrupole_coupling_size_MHz": 0.2, "highest_NQR_line_MHz": 0.153}, "H4": {"Vzz_1e21_V_per_m2": 2.56, "asymmetry": 0.02, "isotope": "2H", "quadrupole_coupling_size_MHz": 0.177, "highest_NQR_line_MHz": 0.134}, "H5": {"Vzz_1e21_V_per_m2": 2.61, "asymmetry": 0.05, "isotope": "2H", "quadrupole_coupling_size_MHz": 0.181, "highest_NQR_line_MHz": 0.138}, "H6": {"Vzz_1e21_V_per_m2": 2.88, "asymmetry": 0.08, "isotope": "2H", "quadrupole_coupling_size_MHz": 0.199, "highest_NQR_line_MHz": 0.153}, "H7": {"Vzz_1e21_V_per_m2": 2.9, "asymmetry": 0.08, "isotope": "2H", "quadrupole_coupling_size_MHz": 0.201, "highest_NQR_line_MHz": 0.155}, "H8": {"Vzz_1e21_V_per_m2": 2.79, "asymmetry": 0.03, "isotope": "2H", "quadrupole_coupling_size_MHz": 0.193, "highest_NQR_line_MHz": 0.146}, "H9": {"Vzz_1e21_V_per_m2": 2.78, "asymmetry": 0.03, "isotope": "2H", "quadrupole_coupling_size_MHz": 0.192, "highest_NQR_line_MHz": 0.146}, "H10": {"Vzz_1e21_V_per_m2": 2.48, "asymmetry": 0.02, "isotope": "2H", "quadrupole_coupling_size_MHz": 0.172, "highest_NQR_line_MHz": 0.129}, "H11": {"Vzz_1e21_V_per_m2": 2.63, "asymmetry": 0.07, "isotope": "2H", "quadrupole_coupling_size_MHz": 0.182, "highest_NQR_line_MHz": 0.14}, "H12": {"Vzz_1e21_V_per_m2": 2.63, "asymmetry": 0.06, "isotope": "2H", "quadrupole_coupling_size_MHz": 0.182, "highest_NQR_line_MHz": 0.139}, "H13": {"Vzz_1e21_V_per_m2": 2.49, "asymmetry": 0.07, "isotope": "2H", "quadrupole_coupling_size_MHz": 0.172, "highest_NQR_line_MHz": 0.132}, "H14": {"Vzz_1e21_V_per_m2": 2.36, "asymmetry": 0.05, "isotope": "2H", "quadrupole_coupling_size_MHz": 0.163, "highest_NQR_line_MHz": 0.124}, "H15": {"Vzz_1e21_V_per_m2": 2.53, "asymmetry": 0.05, "isotope": "2H", "quadrupole_coupling_size_MHz": 0.175, "highest_NQR_line_MHz": 0.134}, "H16": {"Vzz_1e21_V_per_m2": 2.78, "asymmetry": 0.05, "isotope": "2H", "quadrupole_coupling_size_MHz": 0.192, "highest_NQR_line_MHz": 0.147}, "O1": {"Vzz_1e21_V_per_m2": 17.0, "asymmetry": 0.98, "isotope": "17O", "quadrupole_coupling_size_MHz": 10.5, "highest_NQR_line_MHz": 2.79}, "O2": {"Vzz_1e21_V_per_m2": 17.0, "asymmetry": 0.98, "isotope": "17O", "quadrupole_coupling_size_MHz": 10.5, "highest_NQR_line_MHz": 2.79}, "N": {"Vzz_1e21_V_per_m2": -10.8, "asymmetry": 0.02, "isotope": "14N", "quadrupole_coupling_size_MHz": 5.34, "highest_NQR_line_MHz": 4.03}, "Br": {"Vzz_1e21_V_per_m2": 68.0, "asymmetry": 0.02, "Vzz_axis": "towards a neighbouring C", "isotope": "79Br", "quadrupole_coupling_size_MHz": 507, "highest_NQR_line_MHz": 254}}}, "structure": {"cell": {"a": 7.547, "b": 9.303, "c": 9.561, "alpha": 104.84, "beta": 93.64, "gamma": 92.47}, "sites": [["C", "2i", 0.0142, 0.1833, 0.1286], ["C", "2i", 0.078, 0.0861, 0.2215], ["C", "2i", 0.0713, 0.3253, 0.1508], ["C", "2i", 0.1602, 0.1714, 0.3703], ["C", "2i", 0.1952, 0.409, 0.2775], ["C", "2i", 0.274, 0.3097, 0.3661], ["C", "2i", 0.2923, 0.0806, 0.4346], ["C", "2i", 0.2928, 0.6276, 0.1834], ["C", "2i", 0.3407, 0.5038, 0.2346], ["C", "2i", 0.3455, 0.4349, 0.7832], ["C", "2i", 0.3952, 0.3147, 0.8307], ["C", "2i", 0.4059, 0.1244, 0.9309], ["C", "2i", 0.4271, 0.7145, 0.1501], ["C", "2i", 0.4233, 0.6542, 0.6918], ["C", "2i", 0.4742, 0.1385, 0.3991], ["C", "2i", 0.481, 0.5275, 0.7511], ["H", "2i", 0.0241, 0.3884, 0.0761], ["H", "2i", 0.0266, 0.9944, 0.7672], ["H", "2i", 0.0782, 0.8672, 0.9644], ["H", "2i", 0.1144, 0.4868, 0.35], ["H", "2i", 0.1828, 0.0189, 0.1681], ["H", "2i", 0.1547, 0.654, 0.1727], ["H", "2i", 0.2068, 0.4574, 0.7682], ["H", "2i", 0.2642, 0.9618, 0.3864], ["H", "2i", 0.2846, 0.1015, 0.5513], ["H", "2i", 0.3065, 0.3765, 0.479], ["H", "2i", 0.3174, 0.7106, 0.7537], ["H", "2i", 0.373, 0.0051, 0.8878], ["H", "2i", 0.3624, 0.6086, 0.5796], ["H", "2i", 0.3971, 0.1614, 0.0487], ["H", "2i", 0.4486, 0.799, 0.5001], ["H", "2i", 0.4448, 0.9498, 0.6562], ["O", "2i", 0.2889, 0.2047, 0.8596], ["O", "2i", 0.4161, 0.8416, 0.1031], ["N", "2i", 0.4318, 0.2388, 0.3074], ["Br", "2i", 0.0338, 0.7657, 0.5008]], "relaxed_in": "r²SCAN+rVV10", "starting_structure": "a measured one from the Crystallography Open Database"}, "ground_state": {"method": "r²SCAN+rVV10", "program": "dft", "energy_above_hull_meV_per_atom": 252, "magnetic_order": "none"}, "notes_on_the_results": {"notes": ["By Löwdin's projections, Br's p orbital along the axis of Vzz holds 1.27 electrons, and the two across it 1.96 each on average. These counts move charge from anions to cations, so they compare only between sites with like neighbours, and to about 0.03 electron. In our tests such counts followed large changes of a gradient, but not always those of about 10%.", "Where the asymmetry is near 1, Vzz's sign and axis say little.", "The remaining notes are on the crystal's structure and ground state.", "Its volume ends 7% smaller than in the measured structure from which it began. The calculation leaves out thermal and zero-point expansion."]}, "run_times": {"this_property": ["r²SCAN+rVV10 single point with electric field gradients (72 atoms, 60 k-points): 64 s on 16 vCPUs (Intel Xeon).", "r²SCAN+rVV10 single point (72 atoms, 60 k-points): 62 s on 16 vCPUs (Intel Xeon).", "Together these used 34 vCPU-minutes."]}}